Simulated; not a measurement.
{"subject": "A step of wet etching: the Ge–O bond of Ge(OH)₃–OSiH₃, attacked in water by H₃PO₄, with 1 further water molecule", "context": "The cluster is a free molecule that stands for one site of SiGe's oxide, with no lattice to hold it. The etchant is met in hot phosphoric acid. Clusters and etchants are crossed systematically, so this needn't be a workable etch, and one step's rate isn't a film's etch rate.", "cluster_smiles": "[OH][Ge:1]([OH])([OH])[O:2][SiH3]", "etchant_smiles": "[OH:3]P(O)(O)=O", "numbered_atoms": "1 is the centre, 2 leaves it, and 3 or an atom like it attacks. Protons on N, O, S and halogens are free to move, so the names are of the starting forms.", "total_charge": 0, "method": {"search": "A learned potential (OrbMol-v2), with a correction for the solvent that we fitted to DFT, searched at random for the complexes, intermediates and saddles, with protons passing directly or by way of the other molecules. It kept only paths on which the named etchant breaks the named bond, though a water may bind the centre too, and which leave the cluster's other bonds whole. So an attack by another of the molecules, on another bond or on a capping group may be faster. Most of that search ran on a quicker network that we taught to copy the potential, which then refined the lowest. All structures are closed shells, so no path by way of radicals, or of the solid's own electrons and holes, was searched.", "structures_and_vibrations": "B3LYP-D4 in PySCF, in a C-PCM continuum of water with SMD's radii (but at least 2 Å for metals), then converged the lowest candidates, followed each saddle downhill to both its ends by relaxations in short steps, and gave the vibrations, by differences of its forces. Its basis is def2-SVP on H to F, and def2-TZVP on heavier atoms without the main groups' f functions, with diffuse functions on N, chalcogens and halogens. Every structure, vibration and energy here is from DFT or beyond. ", "energies": "Final energies are single points by PySCF, in the def2-TZVPD basis with density fitting, in SMD's continuum of water at 25 °C, with SMD18's radii for Br and I and at least 2 Å for each metal. Elements past Kr have def2's scalar-relativistic core potentials, and there is no other relativity, no spin–orbit coupling and no counterpoise correction. The second continuum is C-PCM, with 1.2 times the van der Waals radii (1.32 Å for H, and at least 2.4 Å for metals) and no surface tensions. The values in a vacuum are on the same structures. There most ions with two or more negative charges don't bind their last electrons, which only the basis holds in. CCSD(T) is a composite estimate of its basis limit in a vacuum, with ωB97M-V's solvation energy added: Hartree–Fock in quadruple zeta, MP2's correlation extrapolated from triple and quadruple zeta (both by PySCF), and Psi4's DLPNO-CCSD(T) less its local MP2 in triple zeta, with its normal cut-offs, but for a tight one on pairs and looser ones on triples. The bases are jun-cc-pV(n+d)Z for H, B to F and Al to Cl, cc-pwCVnZ for the d block, and aug-cc-pwCVnZ less its highest diffuse shell for the heavier p block, with core potentials from Cu on. The d block's outer cores and the heavier p block's d shells are correlated, and other cores are frozen. On 14 small reactions of ours, the local approximation was 0.014 eV (0.6% of their mean size) from canonical CCSD(T) on average, and at most 0.04 eV (3%), and bound every complex a little too weakly.", "charges_and_bond_orders": "Charges, Wiberg's bond orders (both in intrinsic atomic orbitals) and frontier levels are ωB97M-V's in SMD. Atoms are numbered by their lines in that point's own structure, and angles are in degrees.", "free_energies": "A free energy adds to each method's energy the zero-point and thermal terms of a rigid rotor and harmonic oscillator, with Grimme's free-rotor entropy for soft modes, at 1 mol/L. Each state is the lowest arrangement that was found for it, with no symmetry number or entropy of conformers, so values are for one bond. Changes of conformer and of hydrogen bonds, the moves of protons away from an intermediate's centre or within the reactants' and products' complexes, and a metal's uptake of water are all taken to be fast.", "barriers_and_rates": "The barrier is the largest rise in free energy along the path, from the separate reactants, their complex, or any intermediate that is reached before that rise's top. B3LYP-D4, with estimated thermal terms, judges which minima off the path are so reached. But where such a minimum seemed deep enough to raise the barrier, and its way in lay within about 30 kJ/mol of that top, ωB97M-V at 25 °C settles it for all methods. Every method's barrier is along the path that is lowest by ωB97M-V, which needn't be its own lowest. Rates are Eyring's, with no tunnelling or recrossing. The continuum is that of pure water at 25 °C at every temperature, which is a rough stand-in for a hot or concentrated bath, and its own entropy is counted in the energy. Bringing molecules together costs a gas's entropy here, so a barrier from the separate reactants probably grows too fast with temperature, by roughly 15 kJ/mol in 100 K, and these rates give no reliable activation energy."}, "known_errors": "These calculations missed their check against measurements, in every method. On 31 measured rates of molecules in water, ωB97M-V's barriers are 13 kJ/mol (17%) off on average, which is over a hundredfold in rate. It orders 49 of 53 clearly different pairs of molecules' rates rightly, but its differences are about as far off as the measured ones are large. Against 19 etch rates of Si, Ge and their compounds, each taken as one site's barrier, it's 27 kJ/mol (30%) off, and orders only 16 of 21 clear pairs rightly, so it doesn't predict selectivities. Its 22 activation energies are 30 kJ/mol (51%) too low on average. No molecule tested an oxidation, fluoride's attack on Si, or any bond of Si or Ge but Si–O, and nothing tested HfO₂, ZrO₂, a low-k film or any III–V compound but AlN. In our own tests, three new searches in place of the one, with an earlier and less thorough way of following them up, moved 102 barriers by 4 kJ/mol (6%) on average, 13 of them by over 10, and by at most 26. Converging and vibrating the structures again in a triple-zeta basis on every atom moved 21 smaller cases' barriers by 1.2 kJ/mol (1.4%) on average, and by at most 4. The forces leave out the grid's response. Adding it, on a finer grid, moved 34 structures' free energies by 0.3 kJ/mol on average (0.4% of a typical barrier), and by at most 3.", "separate_reactants": {"about": "The zero of every level is the cluster alone at 1 mol/L, and the etchant together with its waters at 1 mol/L, each in the continuum.", "cluster": {"centre": "Ge2", "centre's_charge": 1.8, "centre's_neighbours": [{"atoms": "Ge2–O5", "group": "O(Si), which leaves", "length_ang": 1.762, "bond_order": 0.74, "charge": -0.98, "hydrogen_bonds_accepted": 0}, {"atoms": "Ge2–O1", "group": "OH", "length_ang": 1.772, "bond_order": 0.78, "charge": -0.86, "hydrogen_bonds_accepted": 0, "angle_from_the_leaving_atom": 102}, {"atoms": "Ge2–O3", "group": "OH", "length_ang": 1.771, "bond_order": 0.78, "charge": -0.87, "hydrogen_bonds_accepted": 0, "angle_from_the_leaving_atom": 113}, {"atoms": "Ge2–O4", "group": "OH", "length_ang": 1.771, "bond_order": 0.78, "charge": -0.87, "hydrogen_bonds_accepted": 0, "angle_from_the_leaving_atom": 112}], "highest_filled_eV": -11.138, "lowest_empty_eV": 0.47, "imaginary_modes_counted_as_real_per_cm": ["2i"]}, "etchant_with_its_waters": {"molecules": "H₃PO₄ + H₂O", "highest_filled_eV": -11.222}}, "mechanism": "associative: the centre takes a new group, and the bond breaks afterwards", "lowest_path_found": [{"point": "the reactants' complex", "molecules": "GeSiH₆O₄ + H₃PO₄ + H₂O", "free_energy_at_25_C_kJ_per_mol": {"ωB97M-V": 16.0, "PBE0-D3(BJ)": 9.3, "r²SCAN-D4": 11.3, "LC-ωPBE-D3(BJ)": 15.0, "ωB97M-V in C-PCM": 25.4}, "energy_without_thermal_terms_by_ωB97M-V_kJ_per_mol": -52.7, "centre": "Ge2", "centre's_charge": 1.81, "centre's_neighbours": [{"atoms": "Ge2–O5", "group": "O(Si), which leaves", "length_ang": 1.75, "bond_order": 0.77, "charge": -0.97, "hydrogen_bonds_accepted": 0}, {"atoms": "Ge2–O1", "group": "OH", "length_ang": 1.788, "bond_order": 0.72, "charge": -0.82, "hydrogen_bonds_accepted": 1, "angle_from_the_leaving_atom": 112}, {"atoms": "Ge2–O3", "group": "OH", "length_ang": 1.764, "bond_order": 0.81, "charge": -0.85, "hydrogen_bonds_accepted": 0, "angle_from_the_leaving_atom": 104}, {"atoms": "Ge2–O4", "group": "OH", "length_ang": 1.773, "bond_order": 0.76, "charge": -0.84, "hydrogen_bonds_accepted": 1, "angle_from_the_leaving_atom": 108}]}, {"point": "saddle 1", "what": "Between the two ends of its descents, Ge2–O11 forms.", "unstable_mode_per_cm": "70i", "that_mode_mostly_changes": ["Ge2–O11"], "free_energy_at_25_C_kJ_per_mol": {"ωB97M-V": 21.6, "PBE0-D3(BJ)": 20.9, "r²SCAN-D4": 16.1, "LC-ωPBE-D3(BJ)": 25.8, "ωB97M-V in C-PCM": 10.8}, "energy_without_thermal_terms_by_ωB97M-V_kJ_per_mol": -44.5, "centre": "Ge2", "centre's_charge": 1.77, "centre's_neighbours": [{"atoms": "Ge2–O5", "group": "O(Si), which leaves", "length_ang": 1.784, "bond_order": 0.7, "charge": -0.99, "hydrogen_bonds_accepted": 0}, {"atoms": "Ge2–O1", "group": "OH", "length_ang": 1.769, "bond_order": 0.79, "charge": -0.86, "hydrogen_bonds_accepted": 0, "angle_from_the_leaving_atom": 102}, {"atoms": "Ge2–O3", "group": "OH", "length_ang": 1.786, "bond_order": 0.73, "charge": -0.83, "hydrogen_bonds_accepted": 1, "angle_from_the_leaving_atom": 102}, {"atoms": "Ge2–O4", "group": "OH", "length_ang": 1.791, "bond_order": 0.72, "charge": -0.82, "hydrogen_bonds_accepted": 1, "angle_from_the_leaving_atom": 103}, {"atoms": "Ge2–O11", "group": "O(P)", "length_ang": 2.519, "bond_order": 0.15, "charge": -1.02, "hydrogen_bonds_accepted": 0, "angle_from_the_leaving_atom": 177}]}, {"point": "intermediate 1", "what": "an adduct", "molecules": "GeSiH₉PO₈ + H₂O", "free_energy_at_25_C_kJ_per_mol": {"ωB97M-V": 13.9, "PBE0-D3(BJ)": 12.5, "r²SCAN-D4": 4.4, "LC-ωPBE-D3(BJ)": 17.0, "ωB97M-V in C-PCM": 0.6}, "energy_without_thermal_terms_by_ωB97M-V_kJ_per_mol": -53.6, "centre": "Ge2", "centre's_charge": 1.75, "centre's_neighbours": [{"atoms": "Ge2–O5", "group": "O(Si), which leaves", "length_ang": 1.83, "bond_order": 0.63, "charge": -1.01, "hydrogen_bonds_accepted": 0}, {"atoms": "Ge2–O1", "group": "OH", "length_ang": 1.786, "bond_order": 0.75, "charge": -0.87, "hydrogen_bonds_accepted": 0, "angle_from_the_leaving_atom": 95}, {"atoms": "Ge2–O3", "group": "OH", "length_ang": 1.802, "bond_order": 0.7, "charge": -0.83, "hydrogen_bonds_accepted": 1, "angle_from_the_leaving_atom": 95}, {"atoms": "Ge2–O4", "group": "OH", "length_ang": 1.811, "bond_order": 0.68, "charge": -0.83, "hydrogen_bonds_accepted": 1, "angle_from_the_leaving_atom": 95}, {"atoms": "Ge2–O11", "group": "O(P)", "length_ang": 2.064, "bond_order": 0.37, "charge": -0.97, "hydrogen_bonds_accepted": 0, "angle_from_the_leaving_atom": 179}]}, {"point": "saddle 2", "what": "Between the two ends of its descents, H22 moves from O12 to O5.", "unstable_mode_per_cm": "489i", "that_mode_mostly_changes": ["O5–H22", "O12–H22"], "free_energy_at_25_C_kJ_per_mol": {"ωB97M-V": 41.9, "PBE0-D3(BJ)": 37.7, "r²SCAN-D4": 27.0, "LC-ωPBE-D3(BJ)": 42.2, "ωB97M-V in C-PCM": 38.6}, "energy_without_thermal_terms_by_ωB97M-V_kJ_per_mol": -26.2, "centre": "Ge2", "centre's_charge": 1.73, "centre's_neighbours": [{"atoms": "Ge2–O5", "group": "O(Si), which leaves", "length_ang": 1.961, "bond_order": 0.45, "charge": -0.9, "hydrogen_bonds_accepted": 1}, {"atoms": "Ge2–O1", "group": "OH", "length_ang": 1.784, "bond_order": 0.76, "charge": -0.85, "hydrogen_bonds_accepted": 0, "angle_from_the_leaving_atom": 88}, {"atoms": "Ge2–O3", "group": "OH", "length_ang": 1.874, "bond_order": 0.6, "charge": -0.85, "hydrogen_bonds_accepted": 1, "angle_from_the_leaving_atom": 172}, {"atoms": "Ge2–O4", "group": "OH", "length_ang": 1.794, "bond_order": 0.75, "charge": -0.87, "hydrogen_bonds_accepted": 0, "angle_from_the_leaving_atom": 89}, {"atoms": "Ge2–O11", "group": "O(P)", "length_ang": 1.858, "bond_order": 0.56, "charge": -0.95, "hydrogen_bonds_accepted": 0, "angle_from_the_leaving_atom": 85}], "other_changing_bonds": [{"atoms": "O5–H22", "length_ang": 1.245, "bond_order": 0.38}, {"atoms": "O12–H22", "length_ang": 1.177, "bond_order": 0.45}]}, {"point": "intermediate 2", "what": "an adduct", "molecules": "GeSiH₉PO₈ + H₂O", "free_energy_at_25_C_kJ_per_mol": {"ωB97M-V": 29.9, "PBE0-D3(BJ)": 32.8, "r²SCAN-D4": 27.1, "LC-ωPBE-D3(BJ)": 34.4, "ωB97M-V in C-PCM": 25.4}, "energy_without_thermal_terms_by_ωB97M-V_kJ_per_mol": -40.3, "centre": "Ge2", "centre's_charge": 1.74, "centre's_neighbours": [{"atoms": "Ge2–O5", "group": "OH(Si), which leaves", "length_ang": 2.055, "bond_order": 0.36, "charge": -0.82, "hydrogen_bonds_accepted": 0}, {"atoms": "Ge2–O1", "group": "OH", "length_ang": 1.791, "bond_order": 0.74, "charge": -0.84, "hydrogen_bonds_accepted": 1, "angle_from_the_leaving_atom": 91}, {"atoms": "Ge2–O3", "group": "OH", "length_ang": 1.796, "bond_order": 0.72, "charge": -0.84, "hydrogen_bonds_accepted": 1, "angle_from_the_leaving_atom": 90}, {"atoms": "Ge2–O4", "group": "OH", "length_ang": 1.775, "bond_order": 0.77, "charge": -0.85, "hydrogen_bonds_accepted": 0, "angle_from_the_leaving_atom": 84}, {"atoms": "Ge2–O11", "group": "O(P)", "length_ang": 1.899, "bond_order": 0.53, "charge": -0.97, "hydrogen_bonds_accepted": 0, "angle_from_the_leaving_atom": 178}], "imaginary_modes_counted_as_real_per_cm": ["20i"]}, {"point": "saddle 3", "what": "Between the two ends of its descents, Ge2–O5 breaks.", "unstable_mode_per_cm": "53i", "that_mode_mostly_changes": ["Ge2–O5"], "free_energy_at_25_C_kJ_per_mol": {"ωB97M-V": 36.4, "PBE0-D3(BJ)": 36.2, "r²SCAN-D4": 34.8, "LC-ωPBE-D3(BJ)": 38.9, "ωB97M-V in C-PCM": 37.7}, "energy_without_thermal_terms_by_ωB97M-V_kJ_per_mol": -29.5, "centre": "Ge2", "centre's_charge": 1.79, "centre's_neighbours": [{"atoms": "Ge2–O5", "group": "OH(Si), which leaves", "length_ang": 2.684, "bond_order": 0.09, "charge": -0.87, "hydrogen_bonds_accepted": 0}, {"atoms": "Ge2–O1", "group": "OH", "length_ang": 1.76, "bond_order": 0.82, "charge": -0.84, "hydrogen_bonds_accepted": 0, "angle_from_the_leaving_atom": 76}, {"atoms": "Ge2–O3", "group": "OH", "length_ang": 1.769, "bond_order": 0.78, "charge": -0.82, "hydrogen_bonds_accepted": 1, "angle_from_the_leaving_atom": 73}, {"atoms": "Ge2–O4", "group": "OH", "length_ang": 1.789, "bond_order": 0.74, "charge": -0.83, "hydrogen_bonds_accepted": 1, "angle_from_the_leaving_atom": 174}, {"atoms": "Ge2–O11", "group": "O(P)", "length_ang": 1.801, "bond_order": 0.65, "charge": -0.93, "hydrogen_bonds_accepted": 0, "angle_from_the_leaving_atom": 76}]}, {"point": "the products' complex", "molecules": "GeH₅PO₇ + SiH₄O + H₂O", "free_energy_at_25_C_kJ_per_mol": {"ωB97M-V": 18.1, "PBE0-D3(BJ)": 9.3, "r²SCAN-D4": 10.9, "LC-ωPBE-D3(BJ)": 17.1, "ωB97M-V in C-PCM": 19.7}, "energy_without_thermal_terms_by_ωB97M-V_kJ_per_mol": -46.2, "centre": "Ge2", "centre's_charge": 1.82, "centre's_neighbours": [{"atoms": "Ge2–O5", "group": "OH(Si), which leaves", "length_ang": 3.536, "bond_order": 0, "charge": -0.9, "hydrogen_bonds_accepted": 1}, {"atoms": "Ge2–O1", "group": "OH", "length_ang": 1.75, "bond_order": 0.84, "charge": -0.87, "hydrogen_bonds_accepted": 0}, {"atoms": "Ge2–O3", "group": "OH", "length_ang": 1.759, "bond_order": 0.82, "charge": -0.85, "hydrogen_bonds_accepted": 0}, {"atoms": "Ge2–O4", "group": "OH", "length_ang": 1.777, "bond_order": 0.75, "charge": -0.83, "hydrogen_bonds_accepted": 1}, {"atoms": "Ge2–O11", "group": "O(P)", "length_ang": 1.799, "bond_order": 0.65, "charge": -0.94, "hydrogen_bonds_accepted": 0}]}], "barrier": {"at_25_C_kJ_per_mol": {"ωB97M-V": 41.9, "PBE0-D3(BJ)": 37.7, "r²SCAN-D4": 34.8, "LC-ωPBE-D3(BJ)": 42.2, "ωB97M-V in C-PCM": 38.6}, "range_over_the_methods_kJ_per_mol": 7.4, "that_range_as_percent_of_ωB97M-V's_barrier": 18, "by_ωB97M-V_it_runs": "from the separate reactants to saddle 2", "its_parts_by_ωB97M-V_kJ_per_mol": {"energy_in_a_vacuum": -74.4, "the_continuum": 48.2, "zero_point_energy": 4.9, "thermal_enthalpy": -6.3, "minus_T_times_entropy": 69.5}, "the_same_rise_by_the_structures'_B3LYP-D4_kJ_per_mol": 34.0}, "rates": [{"celsius": 25, "barrier_by_ωB97M-V_kJ_per_mol": 41.9, "log10_of_the_rate_per_second_with_1_mol_per_L_of_etchant": {"ωB97M-V": 5.5, "PBE0-D3(BJ)": 6.2, "r²SCAN-D4": 6.7, "LC-ωPBE-D3(BJ)": 5.4, "ωB97M-V in C-PCM": 6.0}, "log10_of_the_dilute_rate_constant_from_the_separate_reactants_by_ωB97M-V_L_per_mol_s": 5.5}, {"celsius": 80, "barrier_by_ωB97M-V_kJ_per_mol": 54.5, "log10_of_the_rate_per_second_with_1_mol_per_L_of_etchant": {"ωB97M-V": 4.8, "PBE0-D3(BJ)": 5.4, "r²SCAN-D4": 6.1, "LC-ωPBE-D3(BJ)": 4.8, "ωB97M-V in C-PCM": 5.3}}, {"celsius": 160, "barrier_by_ωB97M-V_kJ_per_mol": 72.7, "log10_of_the_rate_per_second_with_1_mol_per_L_of_etchant": {"ωB97M-V": 4.2, "PBE0-D3(BJ)": 4.7, "r²SCAN-D4": 5.5, "LC-ωPBE-D3(BJ)": 4.2, "ωB97M-V in C-PCM": 4.6}}], "another_path": {"mechanism": "associative: the centre takes a new group, and the bond breaks afterwards", "points": ["the reactants' complex", {"point": "saddle 4", "what": "Between the two ends of its descents, Ge2–O11 forms and H19 moves from O7 to O3.", "unstable_mode_per_cm": "625i", "that_mode_mostly_changes": ["O7–H19", "O3–H19"], "free_energy_at_25_C_kJ_per_mol": {"ωB97M-V": 24.8, "PBE0-D3(BJ)": 22.5, "r²SCAN-D4": 13.0, "LC-ωPBE-D3(BJ)": 26.8, "ωB97M-V in C-PCM": 18.9}, "energy_without_thermal_terms_by_ωB97M-V_kJ_per_mol": -36.5, "centre": "Ge2", "centre's_charge": 1.75, "centre's_neighbours": [{"atoms": "Ge2–O5", "group": "O(Si), which leaves", "length_ang": 1.821, "bond_order": 0.64, "charge": -1.01, "hydrogen_bonds_accepted": 0}, {"atoms": "Ge2–O1", "group": "OH", "length_ang": 1.783, "bond_order": 0.77, "charge": -0.87, "hydrogen_bonds_accepted": 0, "angle_from_the_leaving_atom": 94}, {"atoms": "Ge2–O3", "group": "OH₂", "length_ang": 1.875, "bond_order": 0.55, "charge": -0.72, "hydrogen_bonds_accepted": 0, "angle_from_the_leaving_atom": 91}, {"atoms": "Ge2–O4", "group": "OH", "length_ang": 1.777, "bond_order": 0.78, "charge": -0.87, "hydrogen_bonds_accepted": 0, "angle_from_the_leaving_atom": 95}, {"atoms": "Ge2–O11", "group": "O(P)", "length_ang": 2.041, "bond_order": 0.4, "charge": -0.98, "hydrogen_bonds_accepted": 0, "angle_from_the_leaving_atom": 174}], "other_changing_bonds": [{"atoms": "O3–H19", "length_ang": 1.167, "bond_order": 0.45}, {"atoms": "O7–H19", "length_ang": 1.253, "bond_order": 0.37}]}, {"point": "intermediate 3", "what": "an adduct", "molecules": "GeSiH₉PO₈ + H₂O", "free_energy_at_25_C_kJ_per_mol": {"ωB97M-V": 7.6, "PBE0-D3(BJ)": 9.2, "r²SCAN-D4": 3.6, "LC-ωPBE-D3(BJ)": 11.2, "ωB97M-V in C-PCM": 4.2}, "energy_without_thermal_terms_by_ωB97M-V_kJ_per_mol": -62.6, "centre": "Ge2", "centre's_charge": 1.75, "centre's_neighbours": [{"atoms": "Ge2–O5", "group": "O(Si), which leaves", "length_ang": 1.771, "bond_order": 0.72, "charge": -0.98, "hydrogen_bonds_accepted": 0}, {"atoms": "Ge2–O1", "group": "OH", "length_ang": 1.785, "bond_order": 0.74, "charge": -0.83, "hydrogen_bonds_accepted": 1, "angle_from_the_leaving_atom": 117}, {"atoms": "Ge2–O3", "group": "OH₂", "length_ang": 2.123, "bond_order": 0.32, "charge": -0.67, "hydrogen_bonds_accepted": 0, "angle_from_the_leaving_atom": 84}, {"atoms": "Ge2–O4", "group": "OH", "length_ang": 1.773, "bond_order": 0.8, "charge": -0.88, "hydrogen_bonds_accepted": 0, "angle_from_the_leaving_atom": 120}, {"atoms": "Ge2–O9", "group": "O(P)", "length_ang": 1.883, "bond_order": 0.54, "charge": -0.95, "hydrogen_bonds_accepted": 0, "angle_from_the_leaving_atom": 94}]}, {"point": "saddle 5", "what": "Between the two ends of its descents, Ge2–O5 breaks, H19 moves from O12 to O7, H20 moves from O9 to O5 and H23 moves from O3 to O12.", "unstable_mode_per_cm": "632i", "that_mode_mostly_changes": ["O3–H23", "O12–H23"], "free_energy_at_25_C_kJ_per_mol": {"ωB97M-V": 48.3, "PBE0-D3(BJ)": 42.4, "r²SCAN-D4": 32.7, "LC-ωPBE-D3(BJ)": 46.9, "ωB97M-V in C-PCM": 50.5}, "energy_without_thermal_terms_by_ωB97M-V_kJ_per_mol": -18.7, "centre": "Ge2", "centre's_charge": 1.75, "centre's_neighbours": [{"atoms": "Ge2–O5", "group": "OH(Si), which leaves", "length_ang": 2.066, "bond_order": 0.36, "charge": -0.84, "hydrogen_bonds_accepted": 0}, {"atoms": "Ge2–O1", "group": "OH", "length_ang": 1.77, "bond_order": 0.79, "charge": -0.84, "hydrogen_bonds_accepted": 0, "angle_from_the_leaving_atom": 86}, {"atoms": "Ge2–O3", "group": "OH", "length_ang": 1.899, "bond_order": 0.54, "charge": -0.75, "hydrogen_bonds_accepted": 1, "angle_from_the_leaving_atom": 174}, {"atoms": "Ge2–O4", "group": "OH", "length_ang": 1.779, "bond_order": 0.78, "charge": -0.86, "hydrogen_bonds_accepted": 0, "angle_from_the_leaving_atom": 88}, {"atoms": "Ge2–O11", "group": "O(P)", "length_ang": 1.807, "bond_order": 0.65, "charge": -0.95, "hydrogen_bonds_accepted": 0, "angle_from_the_leaving_atom": 86}], "other_changing_bonds": [{"atoms": "O3–H23", "length_ang": 1.222, "bond_order": 0.41}, {"atoms": "O5–H20", "length_ang": 1.039, "bond_order": 0.62}, {"atoms": "O7–H19", "length_ang": 1.596, "bond_order": 0.16}, {"atoms": "O9–H20", "length_ang": 1.512, "bond_order": 0.19}, {"atoms": "O12–H23", "length_ang": 1.202, "bond_order": 0.43}]}, "the products' complex"], "barrier_at_25_C_kJ_per_mol": {"ωB97M-V": 48.3, "PBE0-D3(BJ)": 42.4, "r²SCAN-D4": 32.7, "LC-ωPBE-D3(BJ)": 46.9, "ωB97M-V in C-PCM": 50.5}}, "net_reaction": {"about": "That bond's reaction with the neutral reagent, between separate molecules in the continuum with no explicit water, each at 1 mol/L but for water, which is pure. Against eight measured equilibria, ωB97M-V's net reactions are 28 kJ/mol (109%) too favourable for the four in which HF replaces a borate's OH, and 6 (47%) off on average for the rest.", "smiles": "O=P(O)(O)O + [OH][Ge]([OH])([OH])[O][SiH3] >> O=P(O)(O)[O][Ge]([OH])([OH])[OH] + O[SiH3]", "free_energy_at_25_C_kJ_per_mol": {"ωB97M-V": 6.5, "PBE0-D3(BJ)": 6.0, "r²SCAN-D4": 6.7, "LC-ωPBE-D3(BJ)": 7.1, "CCSD(T)": 7.7, "ωB97M-V in C-PCM": 9.4}, "energy_without_thermal_terms_by_ωB97M-V_kJ_per_mol": -1.8}, "other_saddles_or_held_points": {"about": "These are the structures' own B3LYP-D4 energies, with no thermal terms, above the reactants' complex. None is on the paths above.", "list": [{"between": ["intermediate 3", "an adduct"], "is_a_saddle": true, "energy_kJ_per_mol": 44.0, "changing_bonds_ang": ["O–H 1.19", "O–H 1.23"]}, {"between": ["intermediate 2", "an adduct"], "is_a_saddle": true, "energy_kJ_per_mol": 46.9, "changing_bonds_ang": ["O–H 1.19", "O–H 1.24"]}]}, "starts_in_the_search": 10617, "series": ["Ge–OSiH₃, with OH or F on the centre, in which what changes is the number of F groups on the centre", "Ge(OH)₃–OSiH₃ with each etchant"], "structures_ang": {"the separate cluster": ["O 1.865 -1.162 -1.121", "Ge 0.266 -0.451 -0.840", "O -0.191 0.815 -1.991", "O -1.086 -1.580 -1.021", "O 0.420 0.152 0.808", "Si -0.483 0.978 1.921", "H 1.944 -1.561 -2.004", "H 0.478 1.516 -2.065", "H -0.996 -2.368 -0.460", "H -0.630 2.396 1.510", "H 0.240 0.899 3.210", "H -1.827 0.366 2.054"], "the reactants' complex": ["O -0.768 -1.609 -0.037", "Ge 1.004 -1.413 0.098", "O 1.906 -2.795 -0.522", "O 1.321 0.137 -0.705", "O 1.529 -1.269 1.761", "Si 1.251 -0.327 3.096", "O -1.796 1.935 -1.524", "P -1.675 1.949 0.048", "O -2.176 0.554 0.584", "O -0.143 2.082 0.408", "O -2.464 3.050 0.631", "O -0.181 0.367 -2.940", "H -1.112 -2.426 0.362", "H 1.686 -3.005 -1.445", "H 0.893 0.181 -1.601", "H 1.789 -1.065 4.260", "H 1.950 0.972 2.951", "H -0.202 -0.092 3.264", "H -1.202 1.316 -2.044", "H -1.654 -0.262 0.327", "H 0.464 1.391 0.011", "H 0.166 0.794 -3.740", "H -0.584 -0.464 -3.242"], "saddle 1": ["O -0.949 1.701 -1.118", "Ge 0.261 0.433 -0.883", "O -0.278 -1.265 -1.010", "O 1.436 0.725 0.438", "O 1.270 0.614 -2.343", "Si 1.356 1.636 -3.633", "O 0.589 0.242 2.850", "P -0.909 -0.122 2.526", "O -1.778 0.577 3.644", "O -1.164 -1.615 2.881", "O -1.250 0.251 1.124", "O -0.489 -3.143 0.960", "H -1.556 1.705 -0.357", "H 0.061 -1.654 -1.836", "H 2.354 0.641 0.127", "H 2.517 1.216 -4.451", "H 0.121 1.558 -4.453", "H 1.547 3.039 -3.186", "H 1.083 0.446 1.996", "H -1.702 1.547 3.682", "H -1.198 -3.755 0.704", "H -0.910 -2.277 2.126", "H -0.412 -2.499 0.212"], "intermediate 1": ["O -1.247 1.363 -1.302", "Ge 0.124 0.383 -0.709", "O 0.072 -1.414 -0.829", "O 1.330 1.126 0.419", "O 1.148 0.615 -2.208", "Si 0.963 1.465 -3.596", "O 0.663 0.557 2.817", "P -0.725 -0.073 2.463", "O -1.802 0.607 3.386", "O -0.797 -1.539 2.932", "O -1.011 0.110 0.993", "O -0.134 -3.179 1.174", "H -1.953 1.408 -0.638", "H 0.561 -1.698 -1.619", "H 2.174 1.305 -0.025", "H 2.186 1.263 -4.415", "H -0.211 0.999 -4.378", "H 0.803 2.920 -3.337", "H 1.133 0.854 1.966", "H -1.843 1.579 3.343", "H -0.054 -2.582 0.380", "H -0.853 -3.797 0.969", "H -0.527 -2.270 2.212"], "saddle 2": ["O -1.870 -1.598 -0.801", "Ge -1.051 -0.072 -0.371", "O -2.458 0.732 0.570", "O -0.904 1.344 -1.462", "O 0.590 -0.813 -1.148", "Si 0.838 -2.258 -1.941", "O 1.537 1.746 1.688", "P 0.295 1.065 2.144", "O 0.560 0.479 3.589", "O -0.960 2.006 2.240", "O -0.125 -0.128 1.238", "O 2.434 0.626 -0.521", "H -2.789 -1.599 -0.488", "H -3.050 1.227 -0.017", "H -0.202 1.202 -2.118", "H -0.028 -2.350 -3.137", "H 2.262 -2.253 -2.355", "H 0.589 -3.410 -1.044", "H 2.142 1.107 0.319", "H -0.213 0.079 4.027", "H -1.714 1.651 1.648", "H 1.558 -0.088 -0.852", "H 2.559 1.305 -1.207"], "intermediate 2": ["O -1.027 -1.135 0.255", "Ge -0.316 0.504 0.368", "O 1.402 0.597 0.884", "O -1.184 1.957 -0.167", "O 0.286 0.399 -1.593", "Si 0.467 1.667 -2.708", "O -1.114 0.058 4.660", "P -0.526 -0.277 3.349", "O -0.964 -1.735 2.888", "O 1.064 -0.278 3.435", "O -0.891 0.671 2.170", "O 0.140 -2.103 -2.159", "H -0.727 -1.662 -0.514", "H 2.024 0.347 0.182", "H -1.593 2.419 0.583", "H 1.289 1.115 -3.806", "H 1.162 2.760 -2.005", "H -0.854 2.093 -3.210", "H 0.308 -0.558 -1.936", "H -1.007 -1.806 1.897", "H 1.477 -0.048 2.563", "H 0.958 -2.625 -2.194", "H -0.375 -2.361 -2.941"], "saddle 3": ["O 2.004 -1.164 1.705", "Ge 1.277 -0.540 0.229", "O 0.542 -1.705 -0.882", "O 2.507 0.317 -0.747", "O -0.773 -1.691 1.525", "Si -2.122 -0.809 1.976", "O -1.227 1.841 -1.202", "P -0.173 2.185 -0.096", "O -0.691 3.212 0.826", "O 1.160 2.649 -0.817", "O 0.189 0.835 0.642", "O -0.736 -0.120 -2.805", "H 2.949 -0.935 1.750", "H -0.159 -2.191 -0.408", "H 1.804 1.909 -0.981", "H -2.657 -0.220 0.734", "H -3.115 -1.726 2.586", "H -1.769 0.246 2.953", "H -1.005 1.084 -1.853", "H -0.276 -0.784 -2.244", "H 2.785 -0.168 -1.542", "H -0.103 0.108 -3.503", "H -0.410 -2.334 2.155"], "the products' complex": ["O 0.809 -1.478 -1.942", "Ge -0.759 -1.410 -1.167", "O -1.807 -2.402 -2.172", "O -0.774 -1.830 0.559", "O 2.292 0.256 -0.521", "Si 2.966 -0.003 0.972", "O 0.357 2.015 -0.843", "P -1.087 1.703 -0.714", "O -1.707 1.928 0.698", "O -1.905 2.658 -1.669", "O -1.467 0.244 -1.152", "O -1.069 0.159 2.415", "H 1.465 -0.908 -1.457", "H -2.701 -2.509 -1.804", "H -0.311 -2.661 0.762", "H 4.009 1.012 1.264", "H 1.934 0.054 2.036", "H 3.580 -1.350 0.928", "H 1.602 0.973 -0.618", "H -1.441 1.240 1.425", "H -2.874 2.568 -1.632", "H -0.202 0.358 2.804", "H -0.913 -0.619 1.828"], "saddle 4": ["O -0.948 -2.316 0.891", "Ge -0.465 -1.013 -0.225", "O 1.205 -1.211 -1.056", "O -1.306 0.546 -0.373", "O -1.289 -1.774 -1.660", "Si -2.395 -1.243 -2.746", "O 2.763 0.205 0.096", "P 1.985 0.436 1.386", "O 2.831 -0.041 2.636", "O 1.805 1.946 1.729", "O 0.638 -0.277 1.326", "O -0.583 2.783 1.199", "H -0.553 -2.172 1.765", "H 1.161 -1.231 -2.028", "H -1.010 1.239 0.255", "H -2.664 -2.356 -3.691", "H -1.897 -0.076 -3.521", "H -3.674 -0.859 -2.094", "H 2.048 -0.530 -0.625", "H 3.232 -0.924 2.548", "H 0.884 2.327 1.528", "H -1.124 2.945 1.990", "H -0.645 3.596 0.670"], "intermediate 3": ["O 0.260 -1.982 0.039", "Ge -0.280 -0.513 0.899", "O -0.728 -1.788 2.536", "O -2.000 -0.086 0.959", "O 0.858 0.228 2.035", "Si 1.870 1.532 1.878", "O -0.223 0.578 -3.001", "P -0.560 1.309 -1.654", "O 0.241 0.588 -0.537", "O 0.055 2.760 -1.831", "O -2.009 1.441 -1.345", "O 0.015 -1.966 -2.692", "H 0.125 -2.791 0.558", "H -0.402 -1.432 3.382", "H -2.216 0.499 0.193", "H 2.502 1.713 3.205", "H 2.920 1.278 0.863", "H 1.116 2.756 1.517", "H -1.677 -1.965 2.661", "H 0.080 -2.061 -1.709", "H -0.789 -2.447 -2.944", "H -0.150 -0.442 -2.922", "H 0.993 2.791 -2.089"], "saddle 5": ["O 1.368 -1.080 1.774", "Ge 0.593 -0.756 0.216", "O 2.139 -0.763 -0.887", "O -0.199 -2.018 -0.755", "O -1.165 -0.576 1.286", "Si -1.481 -0.747 2.935", "O -0.663 1.431 -2.476", "P -0.880 1.602 -1.002", "O -2.139 1.033 -0.389", "O -0.762 3.168 -0.705", "O 0.360 0.984 -0.211", "O 1.611 0.266 -3.016", "H 2.330 -1.189 1.684", "H 2.530 -1.643 -1.017", "H -1.067 -2.251 -0.388", "H -2.932 -0.511 3.099", "H -0.706 0.244 3.710", "H -1.116 -2.125 3.316", "H 0.728 0.750 -2.863", "H -1.736 0.066 0.702", "H -1.001 3.422 0.204", "H 2.268 0.946 -3.243", "H 1.920 -0.252 -1.976"]}, "run_times": ["search by a learned potential (OrbMol-v2) plus a model of solvation, 4 runs (11 to 23 atoms): 72 to 1,288 s each on 16 vCPUs (AMD EPYC, Intel Xeon).", "convergence of saddles, with the descents to their ends, by B3LYP-D4 in C-PCM water, in PySCF, 8 runs (23 atoms): 213 to 1,235 s each on 8 vCPUs (AMD EPYC, Intel Xeon).", "relaxation of the lowest candidates by B3LYP-D4 in C-PCM water, in PySCF, 6 runs (14 to 23 atoms): 247 to 737 s each on 8 vCPUs (AMD EPYC, Intel Xeon).", "vibrations by B3LYP-D4 in C-PCM water, in PySCF, 11 runs (14 to 23 atoms): 235 to 880 s each on 16 vCPUs (AMD EPYC, Intel Xeon).", "def2-TZVPD single points in PySCF, in four functionals in SMD water, and in ωB97M-V also in C-PCM and a vacuum, 18 runs (6 to 23 atoms): 39 to 1,370 s each on 4 vCPUs (AMD EPYC, Intel Xeon).", "relaxation of the lowest candidates by B3LYP-D4 in C-PCM water, in PySCF, 4 runs (6 to 12 atoms): 17 to 307 s each on 4 vCPUs (AMD EPYC, Intel Xeon).", "vibrations by B3LYP-D4 in C-PCM water, in PySCF, 4 runs (6 to 12 atoms): 21 to 275 s each on 4 vCPUs (AMD EPYC).", "search by a learned potential (OrbMol-v2) plus a model of solvation, 2 runs (6 to 8 atoms): 18 to 161 s each on 4 vCPUs (AMD EPYC)."]}